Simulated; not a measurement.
{"formula": "MnFeF5·2H2O", "space_group": "Imma", "property": "electric field gradients and quadrupole couplings", "method": {"name": "r²SCAN+U (U = 1.7 eV on Mn and 2.5 eV on Fe)", "program": "dft", "known_error": "In our tests on 74 crystals, none a known magnet or with a U, 83 quadrupole couplings lay typically 10% from the measured ones, but small ones can be far off, and in four salts with nearly degenerate d orbitals Fe's Mössbauer splittings were mostly 1.6 to 3 times too large."}, "notes": ["The gradients are for atoms at rest. Vzz is the tensor's principal value of largest size. A coupling is the size of eQVzz/h, for the isotope's tabulated quadrupole moment Q (Stone, IAEA, INDC(NDS)-0833, 2021). A site's number counts its element's sites in the structure's order.", "The gradients are those of the magnetic state, whose order, uneven filling of the orbitals or slight distortion can give a site a gradient or an asymmetry that the structure's symmetry forbids. Where it makes a site's atoms differ, the largest is given. An NQR line leaves out the hyperfine field of that order, which would split it.", "Our tests had no ²H. Where water or a CH₃, NH₃ or NH₄ group turns, a measured coupling is an average, and can be far smaller.", "The remaining notes are on the crystal's structure and ground state.", "In our tests on five chlorides and bromides, the gap in r²SCAN with a U was up to 1.5 eV too narrow. We have tested no fluoride, whose gap may be several eV too narrow.", "r²SCAN+U can choose the wrong magnetic order, or give one to a crystal that really has none."], "caution": "The crystal's structure or ground state is in some doubt; see the notes after the results.", "structure": {"cell": {"a": 7.58, "b": 10.953, "c": 6.614}, "sites": [["Mn", "4a", 0, 0, 0], ["Fe", "4c", 0.25, 0.25, 0.25], ["O", "8h", 0, 0.0678, 0.6948], ["H", "16j", 0.1024, 0.0897, 0.6142], ["F", "4e", 0, 0.25, 0.3269], ["F", "16j", 0.2085, 0.1243, 0.0504]], "relaxed_in": "r²SCAN+U (U = 1.7 eV on Mn and 2.5 eV on Fe)", "starting_structure": "a measured one from the Crystallography Open Database"}, "values": {"sites": {"Mn": {"Vzz_1e21_V_per_m2": -2.38, "asymmetry": 0.73, "Vzz_axis": "at 75° to its shortest bond (to F)", "isotope": "55Mn", "quadrupole_coupling_size_MHz": 19.0, "highest_NQR_line_MHz": 5.25}, "Fe": {"Vzz_1e21_V_per_m2": 3.04, "asymmetry": 0.17}, "O": {"Vzz_1e21_V_per_m2": -16.0, "asymmetry": 0.61, "isotope": "17O", "quadrupole_coupling_size_MHz": 9.9, "highest_NQR_line_MHz": 2.79}, "H": {"Vzz_1e21_V_per_m2": 3.79, "asymmetry": 0.14, "isotope": "2H", "quadrupole_coupling_size_MHz": 0.262, "highest_NQR_line_MHz": 0.206}, "F1": {"Vzz_1e21_V_per_m2": 9.68, "asymmetry": 0.17}, "F2": {"Vzz_1e21_V_per_m2": 7.15, "asymmetry": 0.8}}}, "ground_state": {"method": "r²SCAN+U", "program": "dft", "energy_above_hull_meV_per_atom": 0, "magnetic_order": "ferrimagnetic"}, "notes_on_the_results": {"notes": ["By Löwdin's projections, Mn's d orbitals hold 5.16 electrons, and dxy + dx²−y² − (dxz + dyz)/2 − dz² is −0.02, with z along the axis of Vzz. These counts move charge from anions to cations, so they compare only between sites with like neighbours, and to about 0.03 electron. A positive imbalance makes Vzz more positive, but uneven p orbitals, which aren't counted, often outweigh it.", "The remaining notes are on the crystal's structure and ground state.", "A non-collinear magnetic order, of which none was calculated, is likely to be lower."]}, "run_times": {"this_property": ["r²SCAN+U single point with electric field gradients (26 atoms, 144 k-points, spin-polarised): 22 s on 16 vCPUs (AMD EPYC).", "r²SCAN+U single point (26 atoms, 144 k-points, spin-polarised): 31 s on 16 vCPUs (AMD EPYC).", "Together these used 14 vCPU-minutes."]}}